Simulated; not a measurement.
{"formula": "Bi2SbS4Br", "space_group": "C2/m", "property": "orbital make-up of the electronic states", "method": {"name": "r²SCAN+rVV10, with Löwdin's projections of the states", "program": "our DFT code", "known_error": "In our tests on 61 crystals, our DFT code and VASP agreed within 0.05 eV on a centre and 1 point on a share nine times in ten, but another choice of orbitals often changes a share by 10 to 60% of itself, and typically moves a centre by 0.1 eV, or by 0.3 for an early metal's d and 0.7 for a metal's p."}, "notes": ["Our DFT code projects the states on free atoms' orbitals, made orthogonal by Löwdin's method, and our own script averages over energy, so counts and shares are approximate.", "A shell's centre is the mean energy of the middle 80% of its filled states, over all its element's atoms, and its marks are the means around their 10% and 90% points. Its count includes its share of the bonds, so a formally empty shell has one too.", "Energies are from the valence-band top, and states are counted down to −17 eV. A shell may have gaps between its marks, so its centre is a mean and needn't be a level. Weight in a distant band can pull a mark far out, and the centre too.", "The shares of the highest filled and the lowest empty state are means over any states that are degenerate with them. Those within 0.3 eV can differ, since a flatter band nearby can outweigh that state.", "The rest of the states lies in shells that aren't named, such as most elements' outer s, or in no orbital, as between the atoms.", "These states are calculated without spin–orbit coupling, which would split Bi 6p, Br 4p and Sb 5p, and could mix or swap the make-up of the band edges.", "The remaining notes are on the crystal's structure and ground state.", "Without spin–orbit coupling, the gap in r²SCAN+rVV10 of a compound of Pb, Bi or Po can be far wider than the real one, as it is in PbTe and Bi₂Te₃.", "With spin–orbit coupling a gap in r²SCAN+rVV10 is usually too narrow, so it needn't be nearer the real one than the gap without."], "structure": {"cell": {"a": 12.74, "b": 3.976, "c": 8.444, "beta": 113.22}, "sites": [["Bi", "4i", 0.2082, 0, 0.7216], ["Sb", "2a", 0, 0, 0], ["S", "4i", 0.1648, 0, 0.3273], ["S", "4i", 0.369, 0, 0.0551], ["Br", "2d", 0, 0.5, 0.5]], "relaxed_in": "r²SCAN+rVV10", "starting_structure": "a calculated one, made by putting other elements into a structure from the Materials Project or the Crystallography Open Database and relaxing it with the learned potential PET-OMat"}, "values": {"filled_shells": {"Bi 6s": {"electrons_per_atom": 2.0, "centre_eV": -10.71, "lower_mark_eV": -14.3, "upper_mark_eV": -4.4}, "Bi 6p": {"electrons_per_atom": 2.2, "centre_eV": null, "lower_mark_eV": null, "upper_mark_eV": -2.3}, "Sb 5s": {"electrons_per_atom": 1.9, "centre_eV": -8.26, "lower_mark_eV": -13.2, "upper_mark_eV": -0.6}, "Sb 5p": {"electrons_per_atom": 2.3, "centre_eV": null, "lower_mark_eV": null, "upper_mark_eV": -2.7}, "S 3p": {"electrons_per_atom": 4.6, "centre_eV": -3.1, "lower_mark_eV": null, "upper_mark_eV": -1.2}, "Br 4p": {"electrons_per_atom": 5.5, "centre_eV": -2.47, "lower_mark_eV": -4.5, "upper_mark_eV": -1.4}}, "shares_within_0.3_eV_of_the_valence_band_top_percent": {"S 3p": 70, "Sb 5s": 19, "Bi 6p": 3, "Sb 5p": 2, "Br 4p": 2, "Bi 6s": 1, "the rest": 3}, "shares_within_0.3_eV_of_the_conduction_band_bottom_percent": {"Sb 5p": 38, "Bi 6p": 32, "S 3p": 9, "Bi 6s": 1, "the rest": 20}, "shares_of_the_highest_filled_state_percent": {"S 3p": 74, "Sb 5s": 20, "Bi 6p": 2, "Br 4p": 1, "the rest": 2}, "shares_of_the_lowest_empty_state_percent": {"Sb 5p": 41, "Bi 6p": 35, "S 3p": 2, "Bi 6s": 1, "the rest": 22}}, "ground_state": {"method": "r²SCAN+rVV10", "program": "our DFT code", "energy_above_hull_meV_per_atom": 29, "magnetic_order": "none"}, "notes_on_the_results": {"notes": ["Part of Bi 6p lies far down, among the s bands, which pull its lower mark down to −12.8 eV, and can pull its centre too, which comes out at −4.84 eV, so neither is given as a value.", "Part of Sb 5p lies far down, among the s bands, which pull its lower mark down to −13.1 eV, and can pull its centre too, which comes out at −5.21 eV, so neither is given as a value.", "Part of S 3p lies far down, among the s bands, which pull its lower mark down to −6.2 eV, so that isn't given as a value."]}, "run_times": {"this_property": ["Our DFT code, r²SCAN+rVV10 single point with density of states (8 atoms, 256 k-points, 1,575-point k-mesh for the density of states): 33 s on 16 vCPUs (Intel Xeon)."]}}